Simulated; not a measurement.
{"formula": "KNa3Al4Si4O16", "space_group": "P6_3", "property": "relaxed structure and formation energy", "method": {"name": "r²SCAN", "program": "dft", "known_error": "On oxides and halides in our tests, it missed measured formation enthalpies by 0.07 eV per atom and volumes by 1% on average. Its competing phases and elements may have used any of our builds. Put on one zero, their energies agreed within 0.13 meV per atom in nine of ten, but about one magnetic run in fifty ended in another state."}, "notes": ["A learned potential took the relaxation's first steps, and DFT finished it. No distortion of lower symmetry was looked for, except any that an order of spins or orbitals brings, so the crystal may be unstable against one.", "The hull is built from a list of measured and predicted phases of these elements, in the same method. Most of those were relaxed by a learned potential and then loosely by DFT, which in a few left the potential's cell as it was.", "A label such as Al1 counts that element's sites, in the structure's order.", "The relaxed crystal is itself among the listed phases, one from the Materials Project.", "The gap in r²SCAN is typically 20 to 30% too narrow, by our tests."], "values": {"formation_energy_eV_per_atom": -2.993, "energy_above_hull_meV_per_atom": 0, "cohesive_energy_eV_per_atom": 5.94, "band_gap_eV": 5.35, "gap_is_direct": false, "least_direct_gap_eV": 5.37, "density_g_per_cm3": 2.69, "volume_Å3_per_atom": 12.86, "magnetic_order": "none", "dimensions_of_bonding": 3, "is_polar": true, "nearest_neighbours_Å": {"Si–O": 1.61, "Al–O": 1.72, "Na–O": 2.49, "K–O": 2.95}, "neighbours": {"K": "9 O (3 at 2.95, 3 at 2.96 and 3 at 3.00 Å) [3 more O at 3.53 Å]", "Na": "8 O at 2.49 to 2.89 Å", "Al1 and Al2": "4 O at 1.72 to 1.75 Å [AlO₄ tetrahedron, angles 108 to 114°]", "Si1 and Si2": "4 O at 1.61 to 1.63 Å [SiO₄ tetrahedron]", "O1": "1 Si at 1.61 Å, 1 Al at 1.72 Å (Si–O–Al 180°) and 3 Na at 2.89 Å", "O2, O3 and O4": "1 Si at 1.62 to 1.63 Å, 1 Al at 1.75 Å (Si–O–Al 135 to 139°), 1 Na at 2.49 to 2.60 Å and 1 K at 2.95 to 3.00 Å", "O5 and O6": "1 Si at 1.62 Å, 1 Al at 1.74 Å (Si–O–Al 138°) and 2 Na at 2.57 to 2.74 Å"}, "shortest_distances_of_other_pairs_Å": {"Al–Si": 3.12, "Na–Al": 3.14, "Na–Si": 3.16, "K–Si": 3.32, "K–Al": 3.38}, "lowest_mixture_of_other_formulas": [{"formula": "KNa7Al8Si8O32", "space_group": "P1", "share_of_atoms": 0.857, "formation_energy_eV_per_atom": -2.982, "structure_is_from": "the Materials Project"}, {"formula": "KAlSiO4", "space_group": "P31c", "share_of_atoms": 0.143, "formation_energy_eV_per_atom": -3.024, "structure_is_from": "the Materials Project"}], "energy_above_that_mixture_meV_per_atom": -5}, "measured": ["Measured: density 2.61 g/cm³ (nepheline).", "Measured: density 2.679 g/cm³ (nepheline, from cell volume).", "Measured: density 2.571 g/cm³ (nepheline, hexagonal, 298 K, bulk density of the crystal).", "Measured: volume 13.02 Å³/atom (diffraction)."], "structure": {"cell": {"a": 9.956, "c": 8.391}, "sites": [["K", "2a", 0, 0, 0.0027], ["Na", "6c", 0.0046, 0.4472, 0.4961], ["Al", "2b", "1/3", "2/3", 0.2979], ["Al", "6c", 0.0881, 0.3313, 0.8092], ["Si", "2b", "1/3", "2/3", 0.6951], ["Si", "6c", 0.0888, 0.3322, 0.1806], ["O", "2b", "1/3", "2/3", 0.5034], ["O", "6c", 0.0149, 0.309, 0.0029], ["O", "6c", 0.0443, 0.7794, 0.8066], ["O", "6c", 0.0617, 0.7772, 0.1752], ["O", "6c", 0.1575, 0.5112, 0.2335], ["O", "6c", 0.1687, 0.5256, 0.7578]], "relaxed_in": "r²SCAN", "before_relaxation": {"source": "a calculated one from the Materials Project", "space_group": "P6_3", "cell": {"a": 10.138, "c": 8.526}, "sites": [["K", "2a", 0, 0, 0], ["Na", "6c", 0.0091, 0.4503, 0.4967], ["Al", "2b", "1/3", "2/3", 0.2993], ["Al", "6c", 0.0935, 0.3328, 0.8089], ["Si", "2b", "1/3", "2/3", 0.6931], ["Si", "6c", 0.094, 0.3333, 0.1815], ["O", "2b", "1/3", "2/3", 0.5029], ["O", "6c", 0.0264, 0.3147, 0.0029], ["O", "6c", 0.042, 0.7779, 0.8027], ["O", "6c", 0.0587, 0.7747, 0.1796], ["O", "6c", 0.1609, 0.5096, 0.2375], ["O", "6c", 0.1718, 0.524, 0.7542]]}}, "notes_on_the_results": {"notes": ["Through its 8 O, Na shares edges with 2 Na, 3 Al and 3 Si, and corners with 2 Na, 2 Al and 2 Si. Through its 4 O, Al1 shares edges with 3 Na, and corners with 3 Na and 4 Si. Through its 4 O, Al2 shares edges with 2 Na, and corners with 1 Na and 4 Si. Through its 4 O, Si1 shares edges with 3 Na, and corners with 3 Na and 4 Al. Through its 4 O, Si2 shares edges with 2 Na, and corners with 1 Na and 4 Al. That count leaves out K.", "The formation energy is relative to bcc K, bcc Na, fcc Al, diamond Si and O₂ molecules.", "Another structure of this formula, one from the Materials Project in space group P1, lies 13 meV per atom above the crystal.", "No moments survive from a start with parallel spins.", "The band gap is indirect, from K to Γ. The least direct gap lies at Γ."]}, "run_times": {"relaxation_and_ground_state": ["The learned potential PET-MAD, first guess at the structure, which DFT may not use (56 atoms): 14 s on 4 vCPUs (Intel Xeon).", "r²SCAN single point, 2 runs (56 atoms): 16 s (80 k-points) and 24 s (3×3×3 k-mesh, spin-polarised) on 16 vCPUs (AMD EPYC).", "r²SCAN relaxation (56 atoms, 3×3×3 k-mesh, 5 steps): 28 s on 16 vCPUs (AMD EPYC).", "r²SCAN single point with band energies, 2 runs (56 atoms, 3×3×3 k-mesh): 26 s (bands at 17 k-points) and 49 s (bands at 48 k-points) on 16 vCPUs (AMD EPYC).", "Together these used 39 vCPU-minutes."]}}